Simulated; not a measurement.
{"formula": "GdRu2Si2", "space_group": "I4/mmm", "property": "optical response and colour of a metal", "method": {"name": "r²SCAN", "program": "dft", "known_error": "In our tests on 21 metals, its reflectance near 633 nm missed the measured one by 4 percentage points in the median, but by 19 to 28 in copper, TiN and AuAl₂, and in an earlier test by 38 in VN."}, "notes": ["The spectrum is that of independent particles, without local fields or spin–orbit coupling. The free electrons' damping isn't calculated, but taken as 0.1 eV. The transitions between bands are smeared by 0.1 eV, and their lifetimes, which would smooth peaks and dips, are left out.", "A reflectance is a flat surface's at normal incidence, and the colour is that of its mirror reflection in daylight. They and ε are means over polarisations. The film is free-standing and has that mean ε, and the sunlight is AM1.5G. The sphere is far smaller than the wavelength, and a value for a range is a mean over photon energy.", "These are the figures of the magnetic order that is given, and can change much with that order. The plasma energy and colour can be far off if the moments are false. r²SCAN misplaces the f levels of Gd, so the transitions from or to them are unreliable.", "The lowest plasmon is taken as the first energy at which ε₁ rises through zero with an ε₂ under 2, or under 5 if that zero is sharp. The strongest peak of energy loss can lie far higher. Over 8 eV ε₁ often grazes zero, so the plasmon can be many eV wide, and another zero could have counted. Its energy hasn't been tested against measurement.", "The remaining notes are on the crystal's structure and ground state.", "r²SCAN can choose the wrong magnetic order in a metal."], "caution": "The crystal's structure or ground state is in some doubt; see the notes after the results.", "structure": {"cell": {"a": 4.173, "c": 9.607}, "sites": [["Gd", "2a", 0, 0, 0], ["Ru", "4d", 0, 0.5, 0.25], ["Si", "4e", 0, 0, 0.3663]], "relaxed_in": "r²SCAN", "starting_structure": "a calculated one from the Materials Project"}, "values": {"unscreened_plasma_energy_of_free_electrons_eV": 4.68, "least_unscreened_plasma_energy_over_polarisations_eV": 4.12, "polarisation_of_plasmon_and_onset": "along c", "lowest_plasmon_eV": 18.07, "interband_onset_eV": null, "reflectance_percent": {"450 nm": 39, "550 nm": 49, "633 nm": 46, "650 nm": 46}, "permittivity_at_633_nm": {"ε1": 4.8, "ε2": 16}, "interband_ε2": {"0.5 eV": 28, "0.75 eV": 26, "1 eV": 19, "1.25 eV": 14, "1.5 eV": 10, "2 eV": 15, "3 eV": 11, "5 eV": 9.4}, "colour_CIELAB": {"L*": 74, "a*": -5, "b*": 8, "C*": 10}, "sunlight_absorbed_by_an_opaque_piece_percent": 49, "daylight_through_a_10_nm_film_percent": 28, "width_of_hyperbolic_range_eV": 0.0, "absorption_of_a_small_sphere_in_water_um2_per_um3": {"400 to 700 nm": 17, "700 to 1350 nm": 8.1}, "mean_interband_ε2_from_800_to_2500_nm": 19}, "ground_state": {"method": "r²SCAN", "program": "dft", "energy_above_hull_meV_per_atom": 0, "magnetic_order": "ferromagnetic", "kind_of_order_is_decided_in_this_method": false}, "notes_on_the_results": {"notes": ["The free electrons' plasma energy is 4.68 eV (4.1 across c and 5.6 along c). The plasmon is given for light polarised along c, where the crystal conducts best. That polarisation's ε₁ first rises through zero at 1.71 eV, but with an ε₂ of 11 that is too damped to count as a plasmon. The lowest zero that is sharp, or has little loss, is the plasmon at 18.07 eV.", "Up to 8 eV, the mean ε₂ of the transitions between bands has a local peak of 16 at 2.2 eV. For light polarised along c, the ε₂ of the transitions between bands is already over 1 at 0.3 eV, the lowest energy that is looked at, so no onset is given. A clear window, in which it stays under 1 just above the plasmon, is looked for only where the plasmon lies under 5 eV.", "The absorption of a small sphere of it in water has no strong, clear peak between 0.5 and 5 eV, but rises to 41 μm² per μm³ by 5 eV. The sphere's plasmon needs ε₁ near −3.5 and a small ε₂.", "From 2.08 eV to 2.56 eV, ε₁ is negative for one polarisation and positive for another, and that is the widest of several such stretches. But to count as hyperbolic it has to be larger in size than ε₂ in both, and no such range is 0.05 eV wide. Within that stretch it comes nearest at 2.31 eV, where ε is 3.9 + 19i across c and −2.3 + 11i along c.", "The remaining notes are on the crystal's structure and ground state.", "The magnetic order is undecided, since the lowest states are too close to rank with confidence."]}, "run_times": {"this_property": ["r²SCAN single point with independent-particle optics (5 atoms, 1,152 k-points, 48 empty bands, spin-polarised): 17 min on 4 vCPUs (AMD EPYC)."]}}